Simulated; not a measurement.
{"formula": "TiNi14Sn", "space_group": "P4/mmm", "property": "orbital make-up of the electronic states", "method": {"name": "r²SCAN, with Löwdin's projections of the states", "program": "our DFT code", "known_error": "In our tests on 61 crystals, our DFT code and VASP agreed within 0.05 eV on a centre and 1 point on a share nine times in ten, but another choice of orbitals often changes a share by 10 to 60% of itself, and typically moves a centre by 0.1 eV, or by 0.3 for an early metal's d and 0.7 for a metal's p."}, "notes": ["Our DFT code projects the states on free atoms' orbitals, made orthogonal by Löwdin's method, and our own script averages over energy, so counts and shares are approximate.", "A shell's centre is the mean energy of the middle 80% of its filled states, over all its element's atoms, and its marks are the means around their 10% and 90% points. Its count includes its share of the bonds, so a formally empty shell has one too.", "Energies are from the Fermi level, and states are counted down to −12 eV, or −17 for Ti 3d, Sn 5s and Sn 5p. A shell may have gaps between its marks, so its centre is a mean and needn't be a level. Weight in a distant band can pull a mark far out, and the centre too.", "Densities of states are of both spins, and are converged to about 5%, except beside narrow peaks and in dips. Those at the Fermi level are averaged over about 0.1 eV, so beside a steep edge they take in its tail.", "The rest of the states lies in shells that aren't named, such as most elements' outer s, or in no orbital, as between the atoms. Most metals' empty p shells aren't projected on, so their neighbours' counts and shares take in part of that weight.", "These states are calculated without spin–orbit coupling, which would split Sn 5p.", "The remaining notes are on the crystal's structure and ground state.", "r²SCAN can give a metal moments that are too large, or that the real one lacks, and can choose the wrong order."], "caution": "The crystal's structure or ground state is in some doubt; see the notes after the results.", "values": {"filled_shells": {"Ti 3d": {"electrons_per_atom": 2.9, "centre_eV": -2.71, "lower_mark_eV": -4.8, "upper_mark_eV": -0.7}, "Ni 3d": {"electrons_per_atom": 8.8, "centre_eV": -2.21, "lower_mark_eV": -4.1, "upper_mark_eV": -0.7}, "Sn 5s": {"electrons_per_atom": 1.4, "centre_eV": -9.19, "lower_mark_eV": -10.6, "upper_mark_eV": -4.0}, "Sn 5p": {"electrons_per_atom": 3.1, "centre_eV": -4.85, "lower_mark_eV": -7.0, "upper_mark_eV": -1.8}}, "states_at_the_fermi_level_per_eV_per_atom": 1.12, "mean_states_per_eV_per_atom_in_ranges_from_the_fermi_level": {"−1.5 to 0 eV": 1.73, "−0.3 to 0 eV": 1.01, "0 to 0.3 eV": 1.09, "0 to 1.5 eV": 0.67}, "shares_at_the_fermi_level_percent": {"Ni 3d": 90, "Ti 3d": 3, "Sn 5p": 2, "the rest": 6}, "states_at_the_fermi_level_per_eV_per_atom_of_its_element": {"Ti 3d": 0.46, "Ni 3d": 1.15, "Sn 5s": 0.028, "Sn 5p": 0.3}}, "structure": {"cell": {"a": 5.043, "c": 7.1}, "sites": [["Ti", "1a", 0, 0, 0], ["Ni", "1b", 0, 0, 0.5], ["Ni", "1d", 0.5, 0.5, 0.5], ["Ni", "2e", 0, 0.5, 0.5], ["Ni", "2f", 0, 0.5, 0], ["Ni", "8r", 0.2461, 0.2461, 0.2625], ["Sn", "1c", 0.5, 0.5, 0]], "relaxed_in": "r²SCAN", "starting_structure": "a calculated one from the Alexandria database"}, "ground_state": {"method": "r²SCAN", "program": "our DFT code", "energy_above_hull_meV_per_atom": 55, "magnetic_order": "ferromagnetic", "kind_of_order_is_decided_in_this_method": false}, "notes_on_the_results": {"notes": ["Within 1.5 eV of the Fermi level the density of states, per eV and atom and averaged over about 0.1 eV, is highest (2.86) at the lower end of that range. Within 1.5 eV of the Fermi level it is lowest (0.46) at +0.60 eV.", "The remaining notes are on the crystal's structure and ground state.", "The magnetic order is undecided, since the lowest states are too close to rank with confidence."]}, "run_times": {"this_property": ["Our DFT code, r²SCAN single point with density of states (16 atoms, 245 k-points, 1,690-point k-mesh for the density of states, spin-polarised): 2.2 min on 16 vCPUs (Intel Xeon)."]}}